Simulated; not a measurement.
{"formula": "V5Ir", "space_group": "Cmmm", "property": "optical response and colour of a metal", "method": {"name": "r²SCAN", "program": "dft", "known_error": "In our tests on 21 metals, its reflectance near 633 nm missed the measured one by 4 percentage points in the median, but by 19 to 28 in copper, TiN and AuAl₂, and in an earlier test by 38 in VN."}, "notes": ["The spectrum is that of independent particles, without local fields or spin–orbit coupling. The free electrons' damping isn't calculated, but taken as 0.1 eV. The transitions between bands are smeared by 0.1 eV, and their lifetimes, which would smooth peaks and dips, are left out.", "A reflectance is a flat surface's at normal incidence, and the colour is that of its mirror reflection in daylight. They and ε are means over polarisations. The film is free-standing and has that mean ε, and the sunlight is AM1.5G. The sphere is far smaller than the wavelength, and a value for a range is a mean over photon energy. The dip is the lowest clear local minimum from 390 to 750 nm, and its place is only rough.", "The lowest plasmon is taken as the first energy at which ε₁ rises through zero with an ε₂ under 2, or under 5 if that zero is sharp. The strongest peak of energy loss can lie far higher. Over 8 eV ε₁ often grazes zero, so the plasmon can be many eV wide, and another zero could have counted. Its energy hasn't been tested against measurement."], "structure": {"cell": {"a": 4.297, "b": 12.512, "c": 2.956}, "sites": [["V", "2a", 0, 0, 0], ["V", "4i", 0, 0.3294, 0], ["V", "4j", 0, 0.1658, 0.5], ["Ir", "2c", 0.5, 0, 0.5]], "relaxed_in": "r²SCAN", "starting_structure": "a calculated one from the Alexandria database"}, "values": {"unscreened_plasma_energy_of_free_electrons_eV": 5.24, "least_unscreened_plasma_energy_over_polarisations_eV": 4.86, "polarisation_of_plasmon_and_onset": "along c", "lowest_plasmon_eV": 10.82, "interband_onset_eV": null, "reflectance_percent": {"450 nm": 56, "550 nm": 59, "633 nm": 64, "650 nm": 64}, "permittivity_at_633_nm": {"ε1": -5.3, "ε2": 32}, "dip_in_reflectance": {"wavelength_nm": 490, "reflectance_percent": 54}, "interband_ε2": {"0.5 eV": 73, "0.75 eV": 50, "1 eV": 43, "1.25 eV": 42, "1.5 eV": 42, "2 eV": 30, "3 eV": 26, "5 eV": 10}, "plasmonic_quality_−ε1/ε2_at_633_nm": 0.17, "colour_CIELAB": {"L*": 81, "a*": 4, "b*": 3, "C*": 5}, "sunlight_absorbed_by_an_opaque_piece_percent": 36, "daylight_through_a_10_nm_film_percent": 16, "width_of_hyperbolic_range_eV": 0.0, "absorption_of_a_small_sphere_in_water_um2_per_um3": {"400 to 700 nm": 9.6, "700 to 1350 nm": 3.4}, "mean_interband_ε2_from_800_to_2500_nm": 47}, "ground_state": {"method": "r²SCAN", "program": "dft", "energy_above_hull_meV_per_atom": 40, "magnetic_order": "none"}, "notes_on_the_results": {"notes": ["The free electrons' plasma energy is 5.24 eV (5.3 along a, 4.9 along b and 5.6 along c). The plasmon is given for light polarised along c, where the crystal conducts best. That polarisation's ε₁ first rises through zero at 1.00 eV, but with an ε₂ of 40 that is too damped to count as a plasmon. The lowest zero that is sharp, or has little loss, is the plasmon at 10.82 eV.", "Up to 8 eV, the mean ε₂ of the transitions between bands has a local peak of 28 at 3.4 eV. For light polarised along c, the ε₂ of the transitions between bands is already over 1 at 0.3 eV, the lowest energy that is looked at, so no onset is given. A clear window, in which it stays under 1 just above the plasmon, is looked for only where the plasmon lies under 5 eV.", "At 633 nm, by axis, ε is 0.57 + 30i along a, −10 + 29i along b and −6.5 + 36i along c. Depending on the polarisation, it reflects 60% along a, 66% along b and 66% along c, a contrast of 7 points by the unrounded values.", "The absorption of a small sphere of it in water has no strong, clear peak between 0.5 and 5 eV, but rises to 39 μm² per μm³ by 5 eV. The sphere's plasmon needs ε₁ near −3.5 and a small ε₂.", "From 1.00 eV to 3.33 eV, ε₁ is negative for one polarisation and positive for another. But to count as hyperbolic it has to be larger in size than ε₂ in both, and no such range is 0.05 eV wide. Within that stretch it comes nearest at 1.10 eV, where ε is −6.9 + 37i along a, −7.5 + 53i along b and 8.3 + 44i along c."]}, "run_times": {"this_property": ["r²SCAN single point with independent-particle optics (6 atoms, 720 k-points, 56 empty bands): 21 min on 4 vCPUs (AMD EPYC)."]}}